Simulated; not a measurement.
{"material": "amorphous La₀.₇Ba₀.₃O₁.₁₆N₀.₁₃ on GaN", "family": "amorphous insulators on GaN and silicon carbide", "design": {"channel": "GaN", "host": "La", "guest": "Ba", "share": 0.3, "nitrogen": 0.1}, "what": "one periodic stack of amorphous La₀.₇Ba₀.₃O₁.₁₆N₀.₁₃ and GaN(0001), with two interfaces", "formula": "Ba12Ga120La28H18N126O54", "method": "Quenched from the melt with the learned potential PET-MAD, and partly relaxed in r²SCAN with the channel's inner planes held. The barriers use this stack's line-up, HSE06 edges for the channel, and dielectric-dependent PBE0 edges for the vibrating glass. The channel is two mirrored halves, whose backs are capped with hydrogen and face each other across a gap.", "check_against_measurements": {"summary": "Barriers for holes were compared with 18 photoemission values from three groups, mostly of simple oxides on GaN. A change of insulator within one group's values was 0.63 eV off, against 1.03 eV for predicting no change, but among the metal oxides alone it was hardly better than predicting no change. Barriers for electrons failed the same check (1.6 eV off, no better than no change), and oxynitrides, the interface's own dipole and the other properties are unchecked.", "properties": {"barrier for holes": {"bar": "missed, with an error in a change of 0.63 eV, where 0.5 was allowed and predicting no change gives 1.03", "least_change_taken_as_resolved": "0.65 eV"}}, "failed": {"barrier for electrons": "an error in a change of 1.63 eV, against a bar of 0.50 and 1.60 for predicting no change"}}, "known_limit": "Against 12 measured cases on GaN and SiC, ten of this method's conduction edges were within about 0.8 eV, as often high as low. MgO's was about 3 eV too low, and that of an oxide of Al and Ti 1.5 eV too high. So a change in the barrier for electrons between insulators was no better than predicting none.", "caveats": ["By our own rule, a cell is partly crystallised if its cations' strongest Bragg peak is over half a perfect crystal's. Glassy ones have 0.15 to 0.4 of it, and some lie between.", "The hybrid's gaps of these glasses can miss those of real films by about 2 eV either way. Silica's is 9.9 eV against a measured 8.9 (Afanas'ev and Stesmans, 2000), and MgO's barriers on GaN are 2.3 eV for holes and 0.1 for electrons, against a measured 1.2 and 2.8 (Supardan and colleagues, 2019)."], "against_photoemission": "This very pair wasn't compared. In the check's La₂O₃ on GaN, the barrier for holes is 0.97 eV below one group's measured value. Nitrogen moves the valence edge, and this design may miss by another amount.", "quench_ps": 13.8, "partly_crystallised": false, "strongest_bragg_peak_of_the_cations": 0.467, "barriers_ev": {"electrons": 0.77, "holes": -0.799}, "r2scan_gap_at_one_k_point_ev": 1.038, "largest_force_left_ev_angstrom": 0.257, "structure_from_learned_potential": {"lattice_angstrom": [[9.567, 5.524, 0.0], [-9.567, 5.524, 0.0], [0.0, 0.0, 50.5]], "sites_fractional": [["Ga", 0.9884, 0.4827, 0.5589], ["Ga", 0.1708, 0.8329, 0.5584], ["Ga", 0.0034, 0.9967, 0.5569], ["Ga", 0.1849, 0.3336, 0.5547], ["Ga", 0.333, 0.6729, 0.5578], ["Ga", 0.348, 0.1708, 0.5488], ["Ga", 0.4791, 0.4878, 0.5537], ["Ga", 0.6603, 0.8327, 0.5477], ["Ga", 0.5277, 0.0306, 0.5586], ["Ga", 0.6586, 0.3259, 0.5535], ["Ga", 0.8286, 0.6664, 0.5585], ["Ga", 0.8249, 0.1528, 0.5556], ["N", 0.1588, 0.6589, 0.5457], ["N", 0.3408, 0.9982, 0.5437], ["N", 0.1719, 0.162, 0.5423], ["N", 0.3295, 0.5106, 0.5409], ["N", 0.4972, 0.8429, 0.5439], ["N", 0.5037, 0.3417, 0.5397], ["N", 0.6555, 0.6595, 0.5441], ["N", 0.836, 0.9934, 0.5421], ["N", 0.6812, 0.1771, 0.5393], ["N", 0.8287, 0.4986, 0.5446], ["N", 0.0013, 0.8297, 0.5443], ["N", 0.0042, 0.3212, 0.5457], ["Ga", 0.1649, 0.6649, 0.5059], ["Ga", 0.3338, 0.9971, 0.5043], ["Ga", 0.1657, 0.1658, 0.5035], ["Ga", 0.3327, 0.502, 0.5032], ["Ga", 0.4964, 0.8344, 0.5041], ["Ga", 0.5018, 0.3352, 0.5019], ["Ga", 0.6663, 0.6639, 0.5039], ["Ga", 0.8359, 0.0016, 0.5032], ["Ga", 0.6675, 0.1669, 0.5025], ["Ga", 0.8335, 0.5001, 0.5053], ["Ga", 0.0007, 0.8326, 0.5054], ["Ga", 0.0002, 0.3323, 0.5054], ["N", 0.0, 0.5, 0.4915], ["N", 0.1667, 0.8333, 0.4915], ["N", 0.0, 0.0, 0.4915], ["N", 0.1667, 0.3333, 0.4915], ["N", 0.3333, 0.6667, 0.4915], ["N", 0.3333, 0.1667, 0.4915], ["N", 0.5, 0.5, 0.4915], ["N", 0.6667, 0.8333, 0.4915], ["N", 0.5, 0.0, 0.4915], ["N", 0.6667, 0.3333, 0.4915], ["N", 0.8333, 0.6667, 0.4915], ["N", 0.8333, 0.1667, 0.4915], ["Ga", 0.0, 0.5, 0.4527], ["Ga", 0.1667, 0.8333, 0.4527], ["Ga", 0.0, 0.0, 0.4527], ["Ga", 0.1667, 0.3333, 0.4527], ["Ga", 0.3333, 0.6667, 0.4527], ["Ga", 0.3333, 0.1667, 0.4527], ["Ga", 0.5, 0.5, 0.4527], ["Ga", 0.6667, 0.8333, 0.4527], ["Ga", 0.5, 0.0, 0.4527], ["Ga", 0.6667, 0.3333, 0.4527], ["Ga", 0.8333, 0.6667, 0.4527], ["Ga", 0.8333, 0.1667, 0.4527], ["N", 0.1667, 0.6667, 0.4401], ["N", 0.3333, 1.0, 0.4401], ["N", 0.1667, 0.1667, 0.4401], ["N", 0.3333, 0.5, 0.4401], ["N", 0.5, 0.8333, 0.4401], ["N", 0.5, 0.3333, 0.4401], ["N", 0.6667, 0.6667, 0.4401], ["N", 0.8333, 1.0, 0.4401], ["N", 0.6667, 0.1667, 0.4401], ["N", 0.8333, 0.5, 0.4401], ["N", 0.0, 0.8333, 0.4401], ["N", 1.0, 0.3333, 0.4401], ["Ga", 0.1667, 0.6667, 0.4013], ["Ga", 0.3333, 1.0, 0.4013], ["Ga", 0.1667, 0.1667, 0.4013], ["Ga", 0.3333, 0.5, 0.4013], ["Ga", 0.5, 0.8333, 0.4013], ["Ga", 0.5, 0.3333, 0.4013], ["Ga", 0.6667, 0.6667, 0.4013], ["Ga", 0.8333, 1.0, 0.4013], ["Ga", 0.6667, 0.1667, 0.4013], ["Ga", 0.8333, 0.5, 0.4013], ["Ga", 0.0, 0.8333, 0.4013], ["Ga", 1.0, 0.3333, 0.4013], ["N", 0.0, 0.5, 0.3886], ["N", 0.1667, 0.8333, 0.3886], ["N", 0.0, 0.0, 0.3886], ["N", 0.1667, 0.3333, 0.3886], ["N", 0.3333, 0.6667, 0.3886], ["N", 0.3333, 0.1667, 0.3886], ["N", 0.5, 0.5, 0.3886], ["N", 0.6667, 0.8333, 0.3886], ["N", 0.5, 0.0, 0.3886], ["N", 0.6667, 0.3333, 0.3886], ["N", 0.8333, 0.6667, 0.3886], ["N", 0.8333, 0.1667, 0.3886], ["Ga", 0.0, 0.5, 0.3499], ["Ga", 0.1667, 0.8333, 0.3499], ["Ga", 0.0, 0.0, 0.3499], ["Ga", 0.1667, 0.3333, 0.3499], ["Ga", 0.3333, 0.6667, 0.3499], ["Ga", 0.3333, 0.1667, 0.3499], ["Ga", 0.5, 0.5, 0.3499], ["Ga", 0.6667, 0.8333, 0.3499], ["Ga", 0.5, 0.0, 0.3499], ["Ga", 0.6667, 0.3333, 0.3499], ["Ga", 0.8333, 0.6667, 0.3499], ["Ga", 0.8333, 0.1667, 0.3499], ["N", 0.1667, 0.6667, 0.3372], ["N", 0.3333, 1.0, 0.3372], ["N", 0.1667, 0.1667, 0.3372], ["N", 0.3333, 0.5, 0.3372], ["N", 0.5, 0.8333, 0.3372], ["N", 0.5, 0.3333, 0.3372], ["N", 0.6667, 0.6667, 0.3372], ["N", 0.8333, 1.0, 0.3372], ["N", 0.6667, 0.1667, 0.3372], ["N", 0.8333, 0.5, 0.3372], ["N", 0.0, 0.8333, 0.3372], ["N", 1.0, 0.3333, 0.3372], ["H", 0.3333, 1.0, 0.317], ["H", 0.1667, 0.1667, 0.317], ["H", 0.3333, 0.5, 0.317], ["H", 0.5, 0.8333, 0.317], ["H", 0.6667, 0.6667, 0.317], ["H", 0.6667, 0.1667, 0.317], ["H", 0.8333, 0.5, 0.317], ["H", 0.0, 0.8333, 0.317], ["H", 1.0, 0.3333, 0.317], ["Ga", 0.0011, 0.5257, 0.001], ["Ga", 0.1474, 0.8116, 0.0031], ["Ga", 0.0125, 0.0016, 0.9995], ["Ga", 0.1637, 0.3323, 0.9987], ["Ga", 0.3279, 0.6607, 0.9969], ["Ga", 0.3369, 0.1686, 0.9989], ["Ga", 0.5028, 0.5034, 0.0001], ["Ga", 0.6789, 0.8353, 0.9951], ["Ga", 0.4923, 0.9887, 0.9962], ["Ga", 0.6699, 0.3432, 0.0007], ["Ga", 0.8556, 0.6711, 0.0041], ["Ga", 0.8332, 0.1718, 0.0066], ["N", 0.1748, 0.666, 0.0158], ["N", 0.3261, 0.9914, 0.0102], ["N", 0.1714, 0.1711, 0.0123], ["N", 0.3322, 0.4975, 0.0118], ["N", 0.5056, 0.8301, 0.0097], ["N", 0.5, 0.3339, 0.0126], ["N", 0.6781, 0.67, 0.0114], ["N", 0.8418, 0.0064, 0.0109], ["N", 0.6596, 0.164, 0.0104], ["N", 0.8308, 0.4964, 0.0165], ["N", 0.0036, 0.8432, 0.0167], ["N", 0.9994, 0.3449, 0.0107], ["Ga", 0.1687, 0.6666, 0.053], ["Ga", 0.3324, 0.9989, 0.0504], ["Ga", 0.1677, 0.1673, 0.051], ["Ga", 0.3332, 0.5004, 0.0507], ["Ga", 0.5003, 0.832, 0.0495], ["Ga", 0.4994, 0.3337, 0.0513], ["Ga", 0.6677, 0.6673, 0.0508], ["Ga", 0.834, 0.9977, 0.0513], ["Ga", 0.6631, 0.1659, 0.0516], ["Ga", 0.833, 0.4991, 0.0536], ["Ga", 0.0008, 0.8351, 0.0538], ["Ga", 0.0027, 0.3374, 0.0516], ["N", 0.0, 0.5, 0.0641], ["N", 0.1667, 0.8333, 0.0641], ["N", 0.0, 0.0, 0.0641], ["N", 0.1667, 0.3333, 0.0641], ["N", 0.3333, 0.6667, 0.0641], ["N", 0.3333, 0.1667, 0.0641], ["N", 0.5, 0.5, 0.0641], ["N", 0.6667, 0.8333, 0.0641], ["N", 0.5, 0.0, 0.0641], ["N", 0.6667, 0.3333, 0.0641], ["N", 0.8333, 0.6667, 0.0641], ["N", 0.8333, 0.1667, 0.0641], ["Ga", 0.0, 0.5, 0.1029], ["Ga", 0.1667, 0.8333, 0.1029], ["Ga", 0.0, 0.0, 0.1029], ["Ga", 0.1667, 0.3333, 0.1029], ["Ga", 0.3333, 0.6667, 0.1029], ["Ga", 0.3333, 0.1667, 0.1029], ["Ga", 0.5, 0.5, 0.1029], ["Ga", 0.6667, 0.8333, 0.1029], ["Ga", 0.5, 0.0, 0.1029], ["Ga", 0.6667, 0.3333, 0.1029], ["Ga", 0.8333, 0.6667, 0.1029], ["Ga", 0.8333, 0.1667, 0.1029], ["N", 0.1667, 0.6667, 0.1155], ["N", 0.3333, 1.0, 0.1155], ["N", 0.1667, 0.1667, 0.1155], ["N", 0.3333, 0.5, 0.1155], ["N", 0.5, 0.8333, 0.1155], ["N", 0.5, 0.3333, 0.1155], ["N", 0.6667, 0.6667, 0.1155], ["N", 0.8333, 1.0, 0.1155], ["N", 0.6667, 0.1667, 0.1155], ["N", 0.8333, 0.5, 0.1155], ["N", 0.0, 0.8333, 0.1155], ["N", 1.0, 0.3333, 0.1155], ["Ga", 0.1667, 0.6667, 0.1543], ["Ga", 0.3333, 1.0, 0.1543], ["Ga", 0.1667, 0.1667, 0.1543], ["Ga", 0.3333, 0.5, 0.1543], ["Ga", 0.5, 0.8333, 0.1543], ["Ga", 0.5, 0.3333, 0.1543], ["Ga", 0.6667, 0.6667, 0.1543], ["Ga", 0.8333, 1.0, 0.1543], ["Ga", 0.6667, 0.1667, 0.1543], ["Ga", 0.8333, 0.5, 0.1543], ["Ga", 0.0, 0.8333, 0.1543], ["Ga", 1.0, 0.3333, 0.1543], ["N", 0.0, 0.5, 0.167], ["N", 0.1667, 0.8333, 0.167], ["N", 0.0, 0.0, 0.167], ["N", 0.1667, 0.3333, 0.167], ["N", 0.3333, 0.6667, 0.167], ["N", 0.3333, 0.1667, 0.167], ["N", 0.5, 0.5, 0.167], ["N", 0.6667, 0.8333, 0.167], ["N", 0.5, 0.0, 0.167], ["N", 0.6667, 0.3333, 0.167], ["N", 0.8333, 0.6667, 0.167], ["N", 0.8333, 0.1667, 0.167], ["Ga", 0.0, 0.5, 0.2057], ["Ga", 0.1667, 0.8333, 0.2057], ["Ga", 0.0, 0.0, 0.2057], ["Ga", 0.1667, 0.3333, 0.2057], ["Ga", 0.3333, 0.6667, 0.2057], ["Ga", 0.3333, 0.1667, 0.2057], ["Ga", 0.5, 0.5, 0.2057], ["Ga", 0.6667, 0.8333, 0.2057], ["Ga", 0.5, 0.0, 0.2057], ["Ga", 0.6667, 0.3333, 0.2057], ["Ga", 0.8333, 0.6667, 0.2057], ["Ga", 0.8333, 0.1667, 0.2057], ["N", 0.1667, 0.6667, 0.2184], ["N", 0.3333, 1.0, 0.2184], ["N", 0.1667, 0.1667, 0.2184], ["N", 0.3333, 0.5, 0.2184], ["N", 0.5, 0.8333, 0.2184], ["N", 0.5, 0.3333, 0.2184], ["N", 0.6667, 0.6667, 0.2184], ["N", 0.8333, 1.0, 0.2184], ["N", 0.6667, 0.1667, 0.2184], ["N", 0.8333, 0.5, 0.2184], ["N", 0.0, 0.8333, 0.2184], ["N", 1.0, 0.3333, 0.2184], ["H", 0.3333, 1.0, 0.2386], ["H", 0.1667, 0.1667, 0.2386], ["H", 0.3333, 0.5, 0.2386], ["H", 0.5, 0.8333, 0.2386], ["H", 0.6667, 0.6667, 0.2386], ["H", 0.6667, 0.1667, 0.2386], ["H", 0.8333, 0.5, 0.2386], ["H", 0.0, 0.8333, 0.2386], ["H", 1.0, 0.3333, 0.2386], ["La", 0.3611, 0.5052, 0.6209], ["O", 0.5042, 0.4717, 0.6993], ["La", 0.7038, 0.0581, 0.6825], ["O", 0.1685, 0.4015, 0.9087], ["O", 0.2986, 0.5786, 0.8107], ["O", 0.4114, 0.364, 0.7925], ["Ba", 0.6196, 0.4755, 0.8776], ["O", 0.4983, 0.2888, 0.9134], ["O", 0.0094, 0.0251, 0.5923], ["O", 0.6959, 0.5335, 0.7494], ["La", 0.7134, 0.232, 0.617], ["La", 0.3501, 0.3572, 0.9358], ["O", 0.0426, 0.9808, 0.9634], ["O", 0.1195, 0.297, 0.9626], ["Ba", 0.3957, 0.941, 0.8712], ["Ba", 0.7676, 0.8866, 0.6131], ["O", 0.9313, 0.425, 0.5934], ["O", 0.5631, 0.6576, 0.8509], ["N", 0.2133, 0.3997, 0.7542], ["La", 0.9839, 0.831, 0.8135], ["N", 0.6247, 0.2084, 0.7914], ["La", 0.1808, 0.3256, 0.804], ["O", 0.5501, 0.8605, 0.8957], ["Ba", 0.9741, 0.6419, 0.621], ["O", 0.1942, 0.92, 0.9044], ["O", 0.5401, 0.1998, 0.5807], ["Ba", 0.048, 0.0428, 0.6791], ["O", 0.769, 0.1045, 0.8515], ["La", 0.2553, 0.8309, 0.6964], ["O", 0.7762, 0.8264, 0.7966], ["La", 0.5838, 0.6048, 0.8076], ["O", 0.9439, 0.4694, 0.7349], ["O", 0.462, 0.8689, 0.6748], ["O", 0.813, 0.1177, 0.6421], ["N", 0.7173, 0.845, 0.9581], ["O", 0.4914, 0.0965, 0.636], ["N", 0.4751, 0.199, 0.846], ["La", 0.4957, 0.756, 0.9376], ["La", 0.956, 0.2777, 0.8802], ["O", 0.8496, 0.2447, 0.9267], ["La", 0.1016, 0.5822, 0.8279], ["O", 0.6931, 0.0517, 0.584], ["O", 0.3633, 0.6771, 0.5939], ["O", 0.4812, 0.5581, 0.9094], ["O", 0.2049, 0.8538, 0.5944], ["O", 0.1564, 0.3367, 0.8524], ["La", 0.0347, 0.3477, 0.6544], ["O", 0.5636, 0.6601, 0.6398], ["O", 0.3519, 0.1678, 0.9621], ["N", 0.278, 0.6352, 0.9608], ["O", 0.3377, 0.3667, 0.5815], ["La", 0.3894, 0.1505, 0.8058], ["La", 0.5085, 0.673, 0.6812], ["Ba", 0.7979, 0.0785, 0.7998], ["La", 0.2807, 0.6332, 0.7649], ["O", 0.9755, 0.359, 0.8003], ["O", 0.1785, 0.8287, 0.6533], ["Ba", 0.5556, 0.0676, 0.7456], ["La", 0.0196, 0.7157, 0.881], ["La", 0.36, 0.8519, 0.6289], ["Ba", 0.2502, 0.111, 0.6098], ["La", 0.4434, 0.4283, 0.745], ["Ba", 0.7457, 0.809, 0.7445], ["La", 0.0765, 0.465, 0.9424], ["La", 0.9089, 0.0654, 0.9412], ["O", 0.351, 0.8131, 0.7349], ["O", 0.1556, 0.8268, 0.8408], ["O", 0.2496, 0.0312, 0.701], ["O", 0.0418, 0.6698, 0.7909], ["La", 0.3368, 0.5544, 0.8738], ["O", 0.7887, 0.0702, 0.7477], ["O", 0.9163, 0.4593, 0.8618], ["O", 0.934, 0.0573, 0.8965], ["O", 0.4999, 0.647, 0.7605], ["O", 0.8102, 0.6831, 0.5937], ["O", 0.8258, 0.6178, 0.9091], ["La", 0.735, 0.8872, 0.87], ["O", 0.1298, 0.0845, 0.8123], ["O", 0.2165, 0.6652, 0.8735], ["O", 0.9705, 0.2187, 0.6925], ["Ba", 0.7761, 0.4673, 0.701], ["O", 0.7324, 0.8633, 0.6914], ["La", 0.6132, 0.2101, 0.9376], ["La", 0.8261, 0.4711, 0.7759], ["Ba", 0.1558, 0.0921, 0.8666], ["O", 0.5135, 0.5208, 0.9636], ["O", 0.9171, 0.8352, 0.858], ["La", 0.9854, 0.2898, 0.7367], ["O", 0.8601, 0.4088, 0.6525], ["O", 0.6307, 0.206, 0.7026], ["O", 0.705, 0.3925, 0.9652], ["O", 0.477, 0.9858, 0.9589], ["O", 0.2544, 0.5656, 0.6534], ["O", 0.7451, 0.528, 0.8168], ["Ba", 0.4402, 0.2265, 0.6756], ["La", 0.2196, 0.9356, 0.948], ["N", 0.9982, 0.6735, 0.9751], ["La", 0.753, 0.6264, 0.9485], ["La", 0.7106, 0.296, 0.834], ["O", 0.1991, 0.2493, 0.6463]]}, "structure_after_r2scan": {"lattice_angstrom": [[9.567, 5.524, 0.0], [-9.567, 5.524, 0.0], [0.0, 0.0, 50.5]], "sites_fractional": [["Ga", 0.9863, 0.4807, 0.5594], ["Ga", 0.1685, 0.8295, 0.5588], ["Ga", 0.0019, 0.9964, 0.5577], ["Ga", 0.1848, 0.3312, 0.555], ["Ga", 0.3333, 0.6703, 0.5574], ["Ga", 0.3596, 0.1754, 0.5543], ["Ga", 0.4777, 0.4882, 0.5542], ["Ga", 0.6603, 0.8312, 0.5473], ["Ga", 0.5219, 0.013, 0.556], ["Ga", 0.6532, 0.3288, 0.5534], ["Ga", 0.8273, 0.6652, 0.559], ["Ga", 0.8198, 0.1524, 0.5553], ["N", 0.1578, 0.6564, 0.5456], ["N", 0.3408, 0.9969, 0.5444], ["N", 0.1752, 0.1593, 0.5438], ["N", 0.3274, 0.5078, 0.5406], ["N", 0.496, 0.8362, 0.5418], ["N", 0.5011, 0.3437, 0.5391], ["N", 0.6556, 0.6592, 0.5441], ["N", 0.8349, 0.9948, 0.5422], ["N", 0.6736, 0.1773, 0.5398], ["N", 0.8278, 0.4976, 0.5447], ["N", 0.9995, 0.8288, 0.5445], ["N", 0.0018, 0.3194, 0.5458], ["Ga", 0.1648, 0.6648, 0.5061], ["Ga", 0.3335, 0.9985, 0.5052], ["Ga", 0.1677, 0.1652, 0.5048], ["Ga", 0.3325, 0.5016, 0.5032], ["Ga", 0.4964, 0.8333, 0.5033], ["Ga", 0.5002, 0.3343, 0.502], ["Ga", 0.6658, 0.6629, 0.5041], ["Ga", 0.8364, 0.0018, 0.5034], ["Ga", 0.6672, 0.1677, 0.5027], ["Ga", 0.8332, 0.5001, 0.5055], ["Ga", 0.0005, 0.8326, 0.5057], ["Ga", 0.0008, 0.3324, 0.5056], ["N", 0.0, 0.5, 0.4915], ["N", 0.1667, 0.8333, 0.4915], ["N", 0.0, 0.0, 0.4915], ["N", 0.1667, 0.3333, 0.4915], ["N", 0.3333, 0.6667, 0.4915], ["N", 0.3333, 0.1667, 0.4915], ["N", 0.5, 0.5, 0.4915], ["N", 0.6667, 0.8333, 0.4915], ["N", 0.5, 0.0, 0.4915], ["N", 0.6667, 0.3333, 0.4915], ["N", 0.8333, 0.6667, 0.4915], ["N", 0.8333, 0.1667, 0.4915], ["Ga", 0.0, 0.5, 0.4527], ["Ga", 0.1667, 0.8333, 0.4527], ["Ga", 0.0, 0.0, 0.4527], ["Ga", 0.1667, 0.3333, 0.4527], ["Ga", 0.3333, 0.6667, 0.4527], ["Ga", 0.3333, 0.1667, 0.4527], ["Ga", 0.5, 0.5, 0.4527], ["Ga", 0.6667, 0.8333, 0.4527], ["Ga", 0.5, 0.0, 0.4527], ["Ga", 0.6667, 0.3333, 0.4527], ["Ga", 0.8333, 0.6667, 0.4527], ["Ga", 0.8333, 0.1667, 0.4527], ["N", 0.1667, 0.6667, 0.4401], ["N", 0.3333, 1.0, 0.4401], ["N", 0.1667, 0.1667, 0.4401], ["N", 0.3333, 0.5, 0.4401], ["N", 0.5, 0.8333, 0.4401], ["N", 0.5, 0.3333, 0.4401], ["N", 0.6667, 0.6667, 0.4401], ["N", 0.8333, 1.0, 0.4401], ["N", 0.6667, 0.1667, 0.4401], ["N", 0.8333, 0.5, 0.4401], ["N", 0.0, 0.8333, 0.4401], ["N", 1.0, 0.3333, 0.4401], ["Ga", 0.1667, 0.6667, 0.4013], ["Ga", 0.3333, 1.0, 0.4013], ["Ga", 0.1667, 0.1667, 0.4013], ["Ga", 0.3333, 0.5, 0.4013], ["Ga", 0.5, 0.8333, 0.4013], ["Ga", 0.5, 0.3333, 0.4013], ["Ga", 0.6667, 0.6667, 0.4013], ["Ga", 0.8333, 1.0, 0.4013], ["Ga", 0.6667, 0.1667, 0.4013], ["Ga", 0.8333, 0.5, 0.4013], ["Ga", 0.0, 0.8333, 0.4013], ["Ga", 1.0, 0.3333, 0.4013], ["N", 0.0, 0.5, 0.3886], ["N", 0.1667, 0.8333, 0.3886], ["N", 0.0, 0.0, 0.3886], ["N", 0.1667, 0.3333, 0.3886], ["N", 0.3333, 0.6667, 0.3886], ["N", 0.3333, 0.1667, 0.3886], ["N", 0.5, 0.5, 0.3886], ["N", 0.6667, 0.8333, 0.3886], ["N", 0.5, 0.0, 0.3886], ["N", 0.6667, 0.3333, 0.3886], ["N", 0.8333, 0.6667, 0.3886], ["N", 0.8333, 0.1667, 0.3886], ["Ga", 0.0, 0.5, 0.3499], ["Ga", 0.1667, 0.8333, 0.3499], ["Ga", 0.0, 0.0, 0.3499], ["Ga", 0.1667, 0.3333, 0.3499], ["Ga", 0.3333, 0.6667, 0.3499], ["Ga", 0.3333, 0.1667, 0.3499], ["Ga", 0.5, 0.5, 0.3499], ["Ga", 0.6667, 0.8333, 0.3499], ["Ga", 0.5, 0.0, 0.3499], ["Ga", 0.6667, 0.3333, 0.3499], ["Ga", 0.8333, 0.6667, 0.3499], ["Ga", 0.8333, 0.1667, 0.3499], ["N", 0.1667, 0.6667, 0.3372], ["N", 0.3333, 1.0, 0.3372], ["N", 0.1667, 0.1667, 0.3372], ["N", 0.3333, 0.5, 0.3372], ["N", 0.5, 0.8333, 0.3372], ["N", 0.5, 0.3333, 0.3372], ["N", 0.6667, 0.6667, 0.3372], ["N", 0.8333, 1.0, 0.3372], ["N", 0.6667, 0.1667, 0.3372], ["N", 0.8333, 0.5, 0.3372], ["N", 0.0, 0.8333, 0.3372], ["N", 1.0, 0.3333, 0.3372], ["H", 0.3333, 1.0, 0.317], ["H", 0.1667, 0.1667, 0.317], ["H", 0.3333, 0.5, 0.317], ["H", 0.5, 0.8333, 0.317], ["H", 0.6667, 0.6667, 0.317], ["H", 0.6667, 0.1667, 0.317], ["H", 0.8333, 0.5, 0.317], ["H", 0.0, 0.8333, 0.317], ["H", 1.0, 0.3333, 0.317], ["Ga", 0.0009, 0.5251, 0.0006], ["Ga", 0.1466, 0.8109, 0.0029], ["Ga", 0.0127, 0.0012, 0.9997], ["Ga", 0.1643, 0.3325, 0.9987], ["Ga", 0.3256, 0.6599, 0.9972], ["Ga", 0.336, 0.1671, 0.9987], ["Ga", 0.5008, 0.5022, 0.0006], ["Ga", 0.6779, 0.8341, 0.995], ["Ga", 0.4917, 0.9877, 0.9964], ["Ga", 0.6695, 0.3445, 0.0003], ["Ga", 0.8555, 0.6699, 0.0021], ["Ga", 0.8334, 0.1717, 0.0064], ["N", 0.1733, 0.6653, 0.016], ["N", 0.3258, 0.9904, 0.0105], ["N", 0.1716, 0.171, 0.0125], ["N", 0.331, 0.4975, 0.0124], ["N", 0.505, 0.8295, 0.01], ["N", 0.4991, 0.3327, 0.0128], ["N", 0.6779, 0.6688, 0.0112], ["N", 0.8418, 0.0063, 0.0111], ["N", 0.6598, 0.1645, 0.0103], ["N", 0.8304, 0.4966, 0.0161], ["N", 0.0016, 0.8411, 0.0164], ["N", 0.9995, 0.3445, 0.0111], ["Ga", 0.1685, 0.6666, 0.0529], ["Ga", 0.3321, 0.9985, 0.0502], ["Ga", 0.1678, 0.1674, 0.0509], ["Ga", 0.3328, 0.5004, 0.0507], ["Ga", 0.5002, 0.8318, 0.0493], ["Ga", 0.4993, 0.3335, 0.0511], ["Ga", 0.6687, 0.6674, 0.0503], ["Ga", 0.8341, 0.9978, 0.051], ["Ga", 0.6629, 0.1661, 0.0511], ["Ga", 0.833, 0.4996, 0.0531], ["Ga", 0.0001, 0.8344, 0.0534], ["Ga", 0.0027, 0.3378, 0.0513], ["N", 0.0, 0.5, 0.0641], ["N", 0.1667, 0.8333, 0.0641], ["N", 0.0, 0.0, 0.0641], ["N", 0.1667, 0.3333, 0.0641], ["N", 0.3333, 0.6667, 0.0641], ["N", 0.3333, 0.1667, 0.0641], ["N", 0.5, 0.5, 0.0641], ["N", 0.6667, 0.8333, 0.0641], ["N", 0.5, 0.0, 0.0641], ["N", 0.6667, 0.3333, 0.0641], ["N", 0.8333, 0.6667, 0.0641], ["N", 0.8333, 0.1667, 0.0641], ["Ga", 0.0, 0.5, 0.1029], ["Ga", 0.1667, 0.8333, 0.1029], ["Ga", 0.0, 0.0, 0.1029], ["Ga", 0.1667, 0.3333, 0.1029], ["Ga", 0.3333, 0.6667, 0.1029], ["Ga", 0.3333, 0.1667, 0.1029], ["Ga", 0.5, 0.5, 0.1029], ["Ga", 0.6667, 0.8333, 0.1029], ["Ga", 0.5, 0.0, 0.1029], ["Ga", 0.6667, 0.3333, 0.1029], ["Ga", 0.8333, 0.6667, 0.1029], ["Ga", 0.8333, 0.1667, 0.1029], ["N", 0.1667, 0.6667, 0.1155], ["N", 0.3333, 1.0, 0.1155], ["N", 0.1667, 0.1667, 0.1155], ["N", 0.3333, 0.5, 0.1155], ["N", 0.5, 0.8333, 0.1155], ["N", 0.5, 0.3333, 0.1155], ["N", 0.6667, 0.6667, 0.1155], ["N", 0.8333, 1.0, 0.1155], ["N", 0.6667, 0.1667, 0.1155], ["N", 0.8333, 0.5, 0.1155], ["N", 0.0, 0.8333, 0.1155], ["N", 1.0, 0.3333, 0.1155], ["Ga", 0.1667, 0.6667, 0.1543], ["Ga", 0.3333, 1.0, 0.1543], ["Ga", 0.1667, 0.1667, 0.1543], ["Ga", 0.3333, 0.5, 0.1543], ["Ga", 0.5, 0.8333, 0.1543], ["Ga", 0.5, 0.3333, 0.1543], ["Ga", 0.6667, 0.6667, 0.1543], ["Ga", 0.8333, 1.0, 0.1543], ["Ga", 0.6667, 0.1667, 0.1543], ["Ga", 0.8333, 0.5, 0.1543], ["Ga", 0.0, 0.8333, 0.1543], ["Ga", 1.0, 0.3333, 0.1543], ["N", 0.0, 0.5, 0.167], ["N", 0.1667, 0.8333, 0.167], ["N", 0.0, 0.0, 0.167], ["N", 0.1667, 0.3333, 0.167], ["N", 0.3333, 0.6667, 0.167], ["N", 0.3333, 0.1667, 0.167], ["N", 0.5, 0.5, 0.167], ["N", 0.6667, 0.8333, 0.167], ["N", 0.5, 0.0, 0.167], ["N", 0.6667, 0.3333, 0.167], ["N", 0.8333, 0.6667, 0.167], ["N", 0.8333, 0.1667, 0.167], ["Ga", 0.0, 0.5, 0.2057], ["Ga", 0.1667, 0.8333, 0.2057], ["Ga", 0.0, 0.0, 0.2057], ["Ga", 0.1667, 0.3333, 0.2057], ["Ga", 0.3333, 0.6667, 0.2057], ["Ga", 0.3333, 0.1667, 0.2057], ["Ga", 0.5, 0.5, 0.2057], ["Ga", 0.6667, 0.8333, 0.2057], ["Ga", 0.5, 0.0, 0.2057], ["Ga", 0.6667, 0.3333, 0.2057], ["Ga", 0.8333, 0.6667, 0.2057], ["Ga", 0.8333, 0.1667, 0.2057], ["N", 0.1667, 0.6667, 0.2184], ["N", 0.3333, 1.0, 0.2184], ["N", 0.1667, 0.1667, 0.2184], ["N", 0.3333, 0.5, 0.2184], ["N", 0.5, 0.8333, 0.2184], ["N", 0.5, 0.3333, 0.2184], ["N", 0.6667, 0.6667, 0.2184], ["N", 0.8333, 1.0, 0.2184], ["N", 0.6667, 0.1667, 0.2184], ["N", 0.8333, 0.5, 0.2184], ["N", 0.0, 0.8333, 0.2184], ["N", 1.0, 0.3333, 0.2184], ["H", 0.3333, 1.0, 0.2386], ["H", 0.1667, 0.1667, 0.2386], ["H", 0.3333, 0.5, 0.2386], ["H", 0.5, 0.8333, 0.2386], ["H", 0.6667, 0.6667, 0.2386], ["H", 0.6667, 0.1667, 0.2386], ["H", 0.8333, 0.5, 0.2386], ["H", 0.0, 0.8333, 0.2386], ["H", 1.0, 0.3333, 0.2386], ["La", 0.3491, 0.5014, 0.6214], ["O", 0.5171, 0.4782, 0.7005], ["La", 0.6615, 0.0625, 0.6757], ["O", 0.1814, 0.4002, 0.9097], ["O", 0.2848, 0.5922, 0.809], ["O", 0.4172, 0.3825, 0.7937], ["Ba", 0.6232, 0.4635, 0.8766], ["O", 0.5027, 0.2871, 0.9134], ["O", 0.9951, 0.0136, 0.5934], ["O", 0.691, 0.5512, 0.7583], ["La", 0.6887, 0.2218, 0.6146], ["La", 0.3479, 0.3532, 0.9353], ["O", 0.0448, 0.9809, 0.9642], ["O", 0.1208, 0.2986, 0.9631], ["Ba", 0.3925, 0.9369, 0.8692], ["Ba", 0.7345, 0.8692, 0.612], ["O", 0.9237, 0.4183, 0.5933], ["O", 0.57, 0.6477, 0.8516], ["N", 0.2086, 0.417, 0.7559], ["La", 0.0026, 0.8399, 0.8113], ["N", 0.6284, 0.2129, 0.7906], ["La", 0.1876, 0.3438, 0.8042], ["O", 0.5262, 0.8327, 0.8938], ["Ba", 0.9611, 0.6306, 0.6228], ["O", 0.1926, 0.9184, 0.9041], ["O", 0.5166, 0.2145, 0.5814], ["Ba", 0.9919, 0.024, 0.6758], ["O", 0.7712, 0.0936, 0.8539], ["La", 0.2701, 0.8974, 0.6988], ["O", 0.7884, 0.823, 0.7958], ["La", 0.6169, 0.6, 0.8094], ["O", 0.8988, 0.4213, 0.7349], ["O", 0.4341, 0.848, 0.6772], ["O", 0.8005, 0.109, 0.6369], ["N", 0.7125, 0.8441, 0.9581], ["O", 0.5023, 0.0728, 0.6395], ["N", 0.4772, 0.1958, 0.844], ["La", 0.4887, 0.7605, 0.9378], ["La", 0.9633, 0.2789, 0.8803], ["O", 0.8532, 0.2455, 0.929], ["La", 0.0922, 0.5783, 0.8297], ["O", 0.6712, 0.0406, 0.582], ["O", 0.384, 0.6871, 0.5924], ["O", 0.4965, 0.562, 0.9119], ["O", 0.1906, 0.8392, 0.5948], ["O", 0.1659, 0.3495, 0.8529], ["La", 0.0069, 0.3329, 0.6486], ["O", 0.5384, 0.6677, 0.6432], ["O", 0.3523, 0.165, 0.9623], ["N", 0.2731, 0.6389, 0.9614], ["O", 0.336, 0.3686, 0.5817], ["La", 0.3983, 0.163, 0.8036], ["La", 0.5164, 0.6885, 0.6873], ["Ba", 0.8307, 0.0735, 0.8035], ["La", 0.2655, 0.6523, 0.7648], ["O", 0.9618, 0.3548, 0.808], ["O", 0.1655, 0.8487, 0.6536], ["Ba", 0.5814, 0.0597, 0.7483], ["La", 0.0137, 0.7207, 0.8802], ["La", 0.3324, 0.8186, 0.6316], ["Ba", 0.2217, 0.0792, 0.6138], ["La", 0.4438, 0.453, 0.7469], ["Ba", 0.7628, 0.814, 0.7451], ["La", 0.079, 0.468, 0.9409], ["La", 0.9136, 0.0679, 0.9416], ["O", 0.3211, 0.8542, 0.7393], ["O", 0.1586, 0.8318, 0.8409], ["O", 0.2046, 0.0634, 0.6998], ["O", 0.0563, 0.6637, 0.7889], ["La", 0.3489, 0.5664, 0.8758], ["O", 0.8247, 0.0744, 0.7527], ["O", 0.8938, 0.446, 0.8681], ["O", 0.9387, 0.058, 0.8979], ["O", 0.4963, 0.68, 0.7475], ["O", 0.7993, 0.6716, 0.5941], ["O", 0.8157, 0.6646, 0.9056], ["La", 0.7401, 0.8748, 0.8728], ["O", 0.1279, 0.093, 0.8117], ["O", 0.2033, 0.6558, 0.8754], ["O", 0.9447, 0.2197, 0.6883], ["Ba", 0.749, 0.4344, 0.7002], ["O", 0.7264, 0.8826, 0.6909], ["La", 0.6147, 0.2088, 0.938], ["La", 0.8265, 0.4607, 0.7767], ["Ba", 0.1633, 0.0987, 0.8645], ["O", 0.4996, 0.5171, 0.9646], ["O", 0.9254, 0.8502, 0.8545], ["La", 0.9911, 0.2798, 0.7337], ["O", 0.8142, 0.3792, 0.6516], ["O", 0.5694, 0.1713, 0.702], ["O", 0.7011, 0.3941, 0.965], ["O", 0.479, 0.9828, 0.9593], ["O", 0.2, 0.5639, 0.6413], ["O", 0.7763, 0.5326, 0.82], ["Ba", 0.4023, 0.2522, 0.6756], ["La", 0.2162, 0.9313, 0.9472], ["N", 0.0008, 0.6735, 0.975], ["La", 0.7272, 0.6263, 0.9452], ["La", 0.7176, 0.2802, 0.8347], ["O", 0.2014, 0.2717, 0.6442]]}, "definitions": "The barrier for holes is the channel's valence edge less the insulator's, and that for electrons is the insulator's conduction edge less the channel's. By our own rule, the glass's valence edge passes over one filled level for every 20 anions, which in oxides usually puts it 0.2 to 0.7 eV under the highest, and with nitrogen can put it further. Its conduction edge passes over up to as many empty levels that are spread over fewer than ten atoms.", "run_times": ["r²SCAN and HSE06 on the channel's crystal (4 atoms): 11 s on 16 vCPUs (Intel Xeon).", "melt, quench and vibrations of the glass with PET-MAD, 6 runs (91 atoms): 1,677 to 2,306 s each on 4 vCPUs (AMD EPYC).", "r²SCAN relaxation of the glass in the DFT code, 6 runs (91 atoms): 162 to 432 s each on 16 vCPUs (AMD EPYC).", "levels of the glass in the DFT code, once with HSE06 and twice with dielectric-dependent PBE0, 6 runs (91 atoms): 323 to 631 s each on 16 vCPUs (AMD EPYC, Intel Xeon).", "melt and quench of the insulator on the channel with PET-MAD, 10 runs (268 atoms): 1,029 to 1,307 s each on 16 vCPUs (AMD EPYC, Intel Xeon).", "r²SCAN relaxation of the stack in the DFT code, 10 runs (358 atoms): 549 to 4,227 s each on 16 vCPUs (AMD EPYC, Intel Xeon)."]}